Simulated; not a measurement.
{"formula": "PbS", "space_group": "Fm-3m", "property": "surface energy and band edges", "of": {"face": "(2 1 0)", "termination": "PbS, with PbS at 1.33 Å beneath it as cut"}, "method": {"name": "r²SCAN+rVV10 on a slab, with HSE06 for the band edges that are marked so", "program": "dft", "known_error": "In our tests on ten faces, ionisation energies were on average 0.4 eV off in HSE06 and 0.8 in r²SCAN, and up to 1.1 and 1.7 too low (MgO), and seven faces' affinities 0.3 and 0.4 eV off on average, and up to 0.9 and 1.2; the surface energy is untested."}, "notes": ["The cut breaks 15.2 Pb–S (2.97 Å) bonds per nm², for the two new faces together.", "The slab is bare and stoichiometric. A learned potential (PET-OMat) chose its cut and starting positions, from which r²SCAN+rVV10 relaxed it, with its middle held. A reconstruction may have been missed.", "The remaining notes are on the crystal's structure and ground state.", "The ground state's two gaps alone don't show whether spin–orbit coupling has inverted the bands.", "Without spin–orbit coupling, the gap in r²SCAN+rVV10 of a compound of Pb, Bi or Po can be far wider than the real one, as it is in PbTe and Bi₂Te₃.", "With spin–orbit coupling a gap in r²SCAN+rVV10 is usually too narrow, unless the bands are inverted, so it needn't be nearer the real one than the gap without."], "caution": "Some of these results are doubtful; see the notes after them.", "values": {"surface_energy_J_per_m2": 0.45, "ionisation_energy_eV": 4.39, "electron_affinity_eV": 3.8, "ionisation_energy_hse06_eV": 4.46, "electron_affinity_hse06_eV": 3.66, "gap_at_face_eV": 0.59, "tensile_surface_stress_averaged_over_directions_N_per_m": 0.1, "outer_atoms_move_out_from_slab_middle_A": {"Pb": -0.2, "S": -0.18}}, "measured": ["Measured on PbS (Fm-3m): electron affinity 4.6 eV (300 K).", "Measured on PbS (Fm-3m): ionisation energy 5 eV (photoemission threshold)."], "structure": {"cell": {"a": 5.941}, "sites": [["Pb", "4a", 0, 0, 0], ["S", "4b", 0.5, 0.5, 0.5]], "relaxed_in": "r²SCAN+rVV10", "starting_structure": "a measured one from the Crystallography Open Database", "slab": {"atoms": 32, "thickness_A": 21.3, "surface_cell": {"a": 5.94, "b": 7.28, "gamma": 114.1}}}, "ground_state": {"method": "r²SCAN+rVV10", "program": "dft", "energy_above_hull_meV_per_atom": 0, "magnetic_order": "none"}, "notes_on_the_results": {"notes": ["The values leave out spin–orbit coupling, which takes the crystal's gap from 0.59 to 0.10 eV, and can move both band edges. If it inverts the bands, the real face may have states that cross the gap.", "Another cut of this face gives 0.5 J/m²."]}, "run_times": {"this_property": ["The learned potential PET-OMat, first guess at the structure, which DFT may not use (2 atoms): 7 s on 4 vCPUs (Intel Xeon).", "The learned potential PET-OMat, screening and relaxations of candidate slabs, 3 runs (at most 128 atoms): from 26 s (1 face) to 53 s (7 faces) on 16 vCPUs, summing to 1.9 min.", "r²SCAN+rVV10 relaxation in a fixed cell (10 atoms, 36 k-points, cell with vacuum, 3 steps): 33 s on 4 vCPUs (AMD EPYC).", "r²SCAN+rVV10 relaxation in a fixed cell, 7 runs (cell with vacuum): from 30 s (14 atoms, 36 k-points, 3 steps) to 7.2 min (64 atoms, 8 k-points, 5 steps) on 16 vCPUs, summing to 19 min.", "r²SCAN+rVV10 single point, 9 runs: from 4 s (2 atoms, 588 k-points) to 57 s (24 atoms, 9 k-points, cell with vacuum) on 4 vCPUs (AMD EPYC), summing to 2.6 min.", "r²SCAN+rVV10 single point, 7 runs (cell with vacuum): from 16 s (20 atoms, 28 k-points) to 2.0 min (64 atoms, 15 k-points) on 16 vCPUs, summing to 5.2 min.", "r²SCAN+rVV10 single point with band energies, 4 runs (cell with vacuum): from 9 s (14 atoms, 49 k-points, bands at 23 k-points) to 4.8 min (64 atoms, 15 k-points, bands at 18 k-points) on 16 vCPUs, summing to 7.0 min.", "r²SCAN+rVV10 single point with band energies (2 atoms, 7×7×7 k-mesh, bands at 1 k-point): 2 s on 4 vCPUs (AMD EPYC).", "HSE06 single point with band energies (2 atoms, 7×7×7 k-mesh, bands at 1 k-point): 7 s on 16 vCPUs (Intel Xeon).", "HSE06 single point, 4 runs (cell with vacuum): from 22 s (10 atoms, 16 k-points) to 98 min (48 atoms, 6 k-points) on 16 vCPUs, summing to 1.8 h.", "Together these used 38 vCPU-hours.", "These runs were for 4 cuts of its faces together."]}}